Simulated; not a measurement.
{"material": "amorphous Sm₀.₇Mg₀.₃O₁.₃₅ on GaN", "family": "amorphous insulators on GaN and silicon carbide", "design": {"channel": "GaN", "host": "Sm", "guest": "Mg", "share": 0.3, "nitrogen": 0}, "what": "one cell of amorphous Sm₀.₇Mg₀.₃O₁.₃₅", "formula": "Mg13Sm30O58", "method": "Quenched from the melt with the learned potential PET-MAD, which also gave the vibrations, and relaxed with its cell in r²SCAN (our DFT code). The gap with vibrations is from one snapshot, so its difference from the gap at rest is noisy. A gap is at Γ. It passes over one filled level for every 20 anions, and up to as many empty ones that are spread over fewer than ten atoms. The optical permittivity is from r²SCAN in VASP.", "check_against_measurements": {"summary": "Barriers for holes were compared with 18 photoemission values from three groups, mostly of simple oxides on GaN. A change of insulator within one group's values was 0.63 eV off, against 1.03 eV for predicting no change, but among the metal oxides alone it was hardly better than predicting no change. Barriers for electrons failed the same check (1.6 eV off, no better than no change), and oxynitrides, the interface's own dipole and the other properties are unchecked.", "properties": {"barrier for holes": {"bar": "missed, with an error in a change of 0.63 eV, where 0.5 was allowed and predicting no change gives 1.03", "least_change_taken_as_resolved": "0.65 eV"}}, "failed": {"barrier for electrons": "an error in a change of 1.63 eV, against a bar of 0.50 and 1.60 for predicting no change"}}, "known_limit": "Against 12 measured cases on GaN and SiC, ten of this method's conduction edges were within about 0.8 eV, as often high as low. MgO's was about 3 eV too low, and that of an oxide of Al and Ti 1.5 eV too high. So a change in the barrier for electrons between insulators was no better than predicting none. Where our DFT code holds a lanthanide's 4f shell in the core, it uses pslibrary's PAW files with an added f projector. That projector was set by agreement with VASP, so a repeat in VASP isn't wholly independent.", "caveats": ["The learned potential treated Sm as Y. DFT has Sm with its 4f shell in the core, so the edges leave out any 4f levels.", "By our own rule, a cell is partly crystallised if its cations' strongest Bragg peak is over half a perfect crystal's. Glassy ones have 0.15 to 0.4 of it, and some lie between.", "The hybrid's gaps of these glasses can miss those of real films by about 2 eV either way. Silica's is 9.9 eV against a measured 8.9 (Afanas'ev and Stesmans, 2000), and MgO's barriers on GaN are 2.3 eV for holes and 0.1 for electrons, against a measured 1.2 and 2.8 (Supardan and colleagues, 2019)."], "quench_ps": 14.1, "partly_crystallised": false, "density_g_cm3": 6.375, "optical_permittivity_zz": 3.824, "gap_ev": {"r2scan": 3.731, "hse06": 4.69, "dielectric_dependent_pbe0": 5.517, "dielectric_dependent_pbe0_with_vibrations": 5.335}, "cations": {"Mg": {"anions_around": 4.385, "median_bond_angstrom": 2.031}, "Sm": {"anions_around": 6.267, "median_bond_angstrom": 2.353}}, "largest_force_left_ev_angstrom": 0.026, "structure_from_learned_potential": {"lattice_angstrom": [[11.266, 0.0, 0.0], [0.0, 11.266, 0.0], [0.0, 0.0, 11.266]], "sites_fractional": [["Mg", 0.1904, 0.3502, 0.8508], ["Sm", 0.5606, 0.6947, 0.2509], ["Sm", 0.5056, 0.1104, 0.1303], ["O", 0.9315, 0.7974, 0.5122], ["Sm", 0.746, 0.1434, 0.6735], ["O", 0.159, 0.2302, 0.985], ["O", 0.4394, 0.4944, 0.1507], ["Sm", 0.7546, 0.7283, 0.9672], ["O", 0.1459, 0.1729, 0.4861], ["Sm", 0.9679, 0.2343, 0.4731], ["O", 0.2566, 0.4721, 0.9703], ["Mg", 0.2756, 0.5672, 0.4081], ["Sm", 0.6933, 0.5491, 0.7644], ["O", 0.2005, 0.6331, 0.5654], ["O", 0.8388, 0.4836, 0.8805], ["Sm", 0.0666, 0.1261, 0.1413], ["O", 0.7571, 0.7456, 0.7616], ["Sm", 0.3041, 0.1191, 0.3823], ["Mg", 0.9227, 0.0828, 0.8866], ["Mg", 0.7776, 0.5066, 0.2361], ["Sm", 0.7456, 0.2314, 0.3061], ["Sm", 0.9403, 0.385, 0.7324], ["O", 0.4213, 0.9805, 0.3029], ["O", 0.0257, 0.9546, 0.7999], ["O", 0.1641, 0.7637, 0.1167], ["O", 0.4337, 0.6936, 0.6604], ["O", 0.1435, 0.2821, 0.2321], ["Sm", 0.0209, 0.9578, 0.4107], ["Mg", 0.2801, 0.0933, 0.9453], ["O", 0.087, 0.5058, 0.8038], ["Sm", 0.5077, 0.3949, 0.3063], ["Sm", 0.5901, 0.9479, 0.4133], ["Mg", 0.5668, 0.522, 0.0247], ["O", 0.4226, 0.7508, 0.1224], ["Sm", 0.0373, 0.4314, 0.2791], ["O", 0.6916, 0.8326, 0.2858], ["Mg", 0.985, 0.547, 0.9495], ["Mg", 0.5299, 0.6108, 0.5066], ["O", 0.6333, 0.7528, 0.4911], ["Sm", 0.4534, 0.8169, 0.9365], ["O", 0.9488, 0.5056, 0.121], ["O", 0.6179, 0.2913, 0.4404], ["Mg", 0.435, 0.061, 0.6891], ["O", 0.8545, 0.5312, 0.6208], ["O", 0.1026, 0.2679, 0.7102], ["O", 0.5283, 0.9423, 0.8094], ["O", 0.0721, 0.4226, 0.4794], ["Sm", 0.2784, 0.5856, 0.7556], ["Sm", 0.2234, 0.3355, 0.5689], ["O", 0.6076, 0.4878, 0.6068], ["O", 0.5604, 0.1928, 0.7254], ["O", 0.9146, 0.1176, 0.3192], ["Sm", 0.2877, 0.904, 0.1745], ["Sm", 0.7947, 0.9662, 0.1747], ["Sm", 0.7648, 0.3134, 0.9846], ["O", 0.9445, 0.0594, 0.578], ["O", 0.6358, 0.1621, 0.986], ["Sm", 0.9997, 0.6094, 0.5254], ["Mg", 0.5235, 0.2568, 0.885], ["O", 0.3303, 0.4002, 0.7231], ["O", 0.3684, 0.1873, 0.557], ["O", 0.4033, 0.6869, 0.3915], ["O", 0.1651, 0.0159, 0.2812], ["O", 0.4575, 0.9364, 0.5627], ["O", 0.3993, 0.2191, 0.9932], ["O", 0.861, 0.3768, 0.3557], ["O", 0.6111, 0.4052, 0.9009], ["Sm", 0.5924, 0.8252, 0.6695], ["O", 0.9559, 0.7228, 0.9869], ["Mg", 0.7475, 0.4351, 0.4998], ["Mg", 0.6545, 0.0111, 0.9061], ["O", 0.1744, 0.5701, 0.2625], ["Sm", 0.2869, 0.6147, 0.094], ["O", 0.1623, 0.9904, 0.0338], ["Sm", 0.1133, 0.8375, 0.934], ["O", 0.6362, 0.5396, 0.358], ["O", 0.6836, 0.8911, 0.0281], ["O", 0.378, 0.432, 0.4555], ["Sm", 0.3223, 0.801, 0.5333], ["O", 0.9054, 0.6149, 0.3461], ["O", 0.4001, 0.9803, 0.0364], ["Sm", 0.1372, 0.0665, 0.6679], ["O", 0.7892, 0.0081, 0.8057], ["O", 0.4038, 0.2347, 0.2468], ["O", 0.5759, 0.6575, 0.9023], ["O", 0.1775, 0.9274, 0.5295], ["Sm", 0.8768, 0.8911, 0.6769], ["O", 0.8573, 0.2362, 0.8301], ["O", 0.7064, 0.9747, 0.5751], ["Mg", 0.7943, 0.7484, 0.4046], ["O", 0.6853, 0.3534, 0.1711], ["O", 0.6538, 0.0705, 0.2596], ["Sm", 0.2884, 0.3278, 0.101], ["O", 0.938, 0.8636, 0.2552], ["O", 0.2776, 0.7312, 0.895], ["O", 0.2884, 0.0502, 0.7806], ["Sm", 0.0007, 0.6956, 0.1882], ["O", 0.8921, 0.1022, 0.0576], ["O", 0.8276, 0.2957, 0.589], ["Sm", 0.496, 0.3286, 0.5997], ["O", 0.6906, 0.6143, 0.1186]]}, "structure_after_r2scan": {"lattice_angstrom": [[11.582, 0.074, 0.232], [0.074, 11.571, 0.384], [0.232, 0.384, 11.204]], "sites_fractional": [["Mg", 0.2146, 0.3273, 0.8605], ["Sm", 0.5724, 0.7212, 0.2241], ["Sm", 0.4963, 0.1015, 0.1443], ["O", 0.9344, 0.7999, 0.5146], ["Sm", 0.7374, 0.1419, 0.6703], ["O", 0.1675, 0.2168, 0.9974], ["O", 0.4363, 0.4751, 0.1179], ["Sm", 0.7379, 0.7538, 0.9495], ["O", 0.164, 0.185, 0.49], ["Sm", 0.9876, 0.2334, 0.4467], ["O", 0.2238, 0.4664, 0.9616], ["Mg", 0.2993, 0.5701, 0.3985], ["Sm", 0.7072, 0.5433, 0.7583], ["O", 0.2184, 0.6289, 0.5461], ["O", 0.8538, 0.4618, 0.874], ["Sm", 0.0585, 0.1159, 0.1466], ["O", 0.7678, 0.739, 0.747], ["Sm", 0.3233, 0.0889, 0.4177], ["Mg", 0.9108, 0.0848, 0.8806], ["Mg", 0.7651, 0.4983, 0.2098], ["Sm", 0.7458, 0.2313, 0.3267], ["Sm", 0.9471, 0.3731, 0.7135], ["O", 0.4345, 0.9518, 0.3043], ["O", 0.0219, 0.9733, 0.8079], ["O", 0.1448, 0.7415, 0.1474], ["O", 0.4018, 0.7296, 0.6974], ["O", 0.0942, 0.2842, 0.2411], ["Sm", 0.0263, 0.9553, 0.4104], ["Mg", 0.2846, 0.087, 0.9594], ["O", 0.0602, 0.5614, 0.7603], ["Sm", 0.5055, 0.3935, 0.292], ["Sm", 0.608, 0.9366, 0.419], ["Mg", 0.5599, 0.5313, 0.0029], ["O", 0.4153, 0.7409, 0.103], ["Sm", 0.0303, 0.4634, 0.2803], ["O", 0.7399, 0.819, 0.2856], ["Mg", 0.9704, 0.5629, 0.9352], ["Mg", 0.5464, 0.5965, 0.4756], ["O", 0.632, 0.7427, 0.4955], ["Sm", 0.4126, 0.8309, 0.9107], ["O", 0.9336, 0.532, 0.1184], ["O", 0.6102, 0.2893, 0.4529], ["Mg", 0.4395, 0.0569, 0.7011], ["O", 0.8471, 0.5236, 0.6084], ["O", 0.1195, 0.2697, 0.7291], ["O", 0.5397, 0.9441, 0.8041], ["O", 0.0571, 0.4216, 0.5011], ["Sm", 0.2575, 0.5862, 0.7628], ["Sm", 0.229, 0.3468, 0.5635], ["O", 0.6132, 0.49, 0.6003], ["O", 0.5587, 0.1889, 0.7446], ["O", 0.9098, 0.1114, 0.3201], ["Sm", 0.283, 0.8874, 0.1867], ["Sm", 0.7914, 0.987, 0.164], ["Sm", 0.7707, 0.3022, 0.9866], ["O", 0.9653, 0.0582, 0.5722], ["O", 0.6333, 0.1566, 0.9962], ["Sm", 0.0165, 0.6152, 0.5545], ["Mg", 0.5267, 0.2608, 0.9008], ["O", 0.3264, 0.4033, 0.73], ["O", 0.3616, 0.1827, 0.5921], ["O", 0.421, 0.6871, 0.3798], ["O", 0.1833, 0.0223, 0.2915], ["O", 0.4608, 0.9515, 0.5578], ["O", 0.3923, 0.2207, 0.999], ["O", 0.8507, 0.3931, 0.3414], ["O", 0.6137, 0.4065, 0.897], ["Sm", 0.5892, 0.8061, 0.6826], ["O", 0.9361, 0.7372, 0.9705], ["Mg", 0.7573, 0.4326, 0.4951], ["Mg", 0.6372, 0.014, 0.9138], ["O", 0.2252, 0.505, 0.2638], ["Sm", 0.2788, 0.6041, 0.087], ["O", 0.1693, 0.9785, 0.0458], ["Sm", 0.1025, 0.8458, 0.9415], ["O", 0.6352, 0.5469, 0.3325], ["O", 0.6612, 0.8955, 0.0504], ["O", 0.3968, 0.4409, 0.461], ["Sm", 0.3352, 0.8012, 0.5271], ["O", 0.9326, 0.6302, 0.3605], ["O", 0.3991, 0.9779, 0.0425], ["Sm", 0.1523, 0.0719, 0.6766], ["O", 0.7825, 0.9961, 0.8245], ["O", 0.3955, 0.2267, 0.2652], ["O", 0.5722, 0.6723, 0.874], ["O", 0.1947, 0.9363, 0.5318], ["Sm", 0.8821, 0.896, 0.6822], ["O", 0.8455, 0.2281, 0.8102], ["O", 0.7174, 0.9678, 0.58], ["Mg", 0.7991, 0.728, 0.4305], ["O", 0.6833, 0.3479, 0.174], ["O", 0.6533, 0.0737, 0.2706], ["Sm", 0.27, 0.3241, 0.1244], ["O", 0.9678, 0.9172, 0.2084], ["O", 0.2472, 0.7229, 0.9055], ["O", 0.2959, 0.0086, 0.8047], ["Sm", 0.9552, 0.728, 0.1832], ["O", 0.8883, 0.1295, 0.0455], ["O", 0.8323, 0.2846, 0.5664], ["Sm", 0.4932, 0.3353, 0.6162], ["O", 0.6804, 0.615, 0.0928]]}, "run_times": ["r²SCAN and HSE06 on the channel's crystal in our DFT code (4 atoms): 11 s on 16 vCPUs (Intel Xeon).", "melt, quench and vibrations of the glass with PET-MAD, 6 runs (101 atoms): 1,497 to 2,161 s each on 4 vCPUs (AMD EPYC).", "r²SCAN relaxation of the glass in our DFT code, 6 runs (101 atoms): 133 to 347 s each on 16 vCPUs (Intel Xeon).", "levels of the glass in our DFT code, once with HSE06 and twice with dielectric-dependent PBE0, 6 runs (101 atoms): 343 to 809 s each on 16 vCPUs (Intel Xeon).", "melt and quench of the insulator on the channel with PET-MAD, 10 runs (285 atoms): 1,226 to 1,801 s each on 16 vCPUs (AMD EPYC, Intel Xeon).", "r²SCAN relaxation of the stack in our DFT code, 10 runs (375 atoms): 490 to 1,207 s each on 16 vCPUs (Intel Xeon)."]}